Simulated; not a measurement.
{"formula": "Zr3Pd7", "space_group": "C2/m", "property": "plasma frequency and Fermi velocity", "method": {"name": "r²SCAN", "program": "The DFT code and BoltzTraP2 26.3.1", "known_error": "In our tests on 28 metals, its plasma frequencies missed the measured ones by 13% in the median and were mostly too high, most of all in the magnets Fe and FeSn, at 1.7 and 2.6 times the measured."}, "notes": ["BoltzTraP2 interpolated the bands from 947 irreducible k-points. The sums over the Fermi surface are at 300 K, without spin–orbit coupling. The plasma frequency is Drude's, unscreened. All electrons are taken to have one mean free path λ, which isn't calculated. Correlations that make electrons heavier are left out."], "structure": {"cell": {"a": 14.777, "b": 4.031, "c": 5.7, "beta": 102.89}, "sites": [["Zr", "2a", 0, 0, 0], ["Zr", "4i", 0.1915, 0, 0.6285], ["Pd", "2c", 0, 0, 0.5], ["Pd", "4i", 0.1993, 0, 0.1216], ["Pd", "4i", 0.3998, 0, 0.6907], ["Pd", "4i", 0.4039, 0, 0.1953]], "relaxed_in": "r²SCAN", "starting_structure": "a calculated one from the Alexandria database"}, "values": {"plasma_frequency_eV": 2.6, "rms_fermi_velocity_1e5_m_per_s": 2.83, "resistivity_times_mean_free_path_1e-16_ohm_m2": 24.4, "lowest_plasma_frequency_eV": 1.38, "highest_plasma_frequency_eV": 3.04, "resistivity_times_mean_free_path_along_best_axis_1e-16_ohm_m2": 17.0, "resistivity_times_mean_free_path_along_worst_axis_1e-16_ohm_m2": 70.1}, "ground_state": {"method": "r²SCAN", "program": "dft", "energy_above_hull_meV_per_atom": 60, "magnetic_order": "none"}, "notes_on_the_results": {"notes": ["The plasma frequency is 3.04 eV along b, 3.03 along c and 1.38 normal to the bc plane, with a root mean square of 2.60. On their own k-mesh, these sums have 0.54 states per eV and atom at the Fermi level.", "The resistivity times λ is 17.0 × 10⁻¹⁶ Ω m² along c, 20.1 along b and 70.1 normal to the bc plane, with a harmonic mean of 24.4."]}, "run_times": {"this_property": ["r²SCAN single point with band energies, 5 runs (10 atoms, 280 k-points): from 7 s (bands at 128 k-points) to 23 s (bands at 320 k-points) on 16 vCPUs, summing to 77 s.", "BoltzTraP2, band interpolation and Boltzmann transport, 3 runs (10 atoms, 5 bands): from 5 s (128 irreducible k-points) to 9 s (947 irreducible k-points) on 4 vCPUs (AMD EPYC), summing to 21 s.", "Together these used 22 vCPU-minutes."]}}